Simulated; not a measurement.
{"formula": "C6H12MgO14P2", "space_group": "P-1", "property": "dielectric response", "method": {"name": "r²SCAN perturbation theory for the field, and r²SCAN+rVV10 finite displacements for the vibrations, at 0 K", "program": "dft"}, "notes": ["Any group that turns in the real crystal, and would add to the static permittivity, is held here in one orientation.", "The indices and the reflectance, at normal incidence, hold well below the gap and above the vibrations, and the polarisability is by Clausius and Mossotti's relation. A single permittivity is a mean over directions, and the single index and the reflectance follow from the mean electronic permittivity. The principal indices are listed lowest first, and the birefringence is their spread.", "Tensors have x along a and y in the plane of a and b, and a Born tensor is that of the atom at its site's listed position, with a row for each direction of the field. An element's sites are numbered in the structure's order.", "The listed frequencies are harmonic, at Γ and transverse, with each degenerate set given once. Stability away from Γ wasn't calculated.", "The remaining notes are on the crystal's structure and ground state.", "The gap in r²SCAN+rVV10 is typically 20 to 30% too narrow, by our tests."], "caution": "Some of these results are doubtful; see the notes after them.", "values": {"static_permittivity": 4.19, "electronic_permittivity": 2.53, "ionic_permittivity": 1.67, "refractive_index": 1.59, "principal_refractive_indices": [1.488, 1.618, 1.657], "birefringence": 0.169, "reflectance_below_the_gap": 0.052, "electronic_polarisability_Å3_per_formula_unit": 25.3, "static_permittivity_tensor": [[4.45, -0.22, -0.64], [-0.22, 4.19, -0.14], [-0.64, -0.14, 3.94]], "electronic_permittivity_tensor": [[2.47, -0.14, -0.19], [-0.14, 2.68, -0.08], [-0.19, -0.08, 2.43]], "born_charges_e": [{"site": "Mg", "mean": 2.28, "tensor": [[2.11, 0.11, -0.15], [-0.06, 2.46, -0.02], [0.3, 0.08, 2.26]]}, {"site": "H1", "mean": 0.2, "tensor": [[0.14, -0.01, 0.08], [0, 0.26, -0.04], [0.07, -0.04, 0.19]]}, {"site": "H2", "mean": 0.53, "tensor": [[0.5, -0.11, 0.09], [-0.11, 0.59, -0.11], [0.09, -0.06, 0.51]]}, {"site": "H3", "mean": 0.13, "tensor": [[0.11, 0.04, 0.08], [0.03, 0.17, 0], [0.07, -0.01, 0.12]]}, {"site": "H4", "mean": 0.75, "tensor": [[0.57, -0.44, -0.11], [-0.32, 1.29, 0.18], [-0.03, 0.13, 0.39]]}, {"site": "H5", "mean": 0.84, "tensor": [[1.18, -0.16, -0.6], [-0.3, 0.41, 0.25], [-0.66, 0.15, 0.92]]}, {"site": "H6", "mean": 0.71, "tensor": [[1.09, 0.33, 0.18], [0.52, 0.63, 0.19], [0.1, 0.1, 0.4]]}, {"site": "C1", "mean": 0.43, "tensor": [[-0.1, 0.47, -0.08], [0.5, 0.69, -0.9], [-0.16, -1.03, 0.7]]}, {"site": "C2", "mean": -0.24, "tensor": [[-0.15, -0.22, -0.04], [-0.01, -0.31, -0.02], [-0.14, 0.29, -0.27]]}, {"site": "C3", "mean": 1.68, "tensor": [[1.5, -0.39, -0.74], [-0.68, 2.14, 0.06], [-0.71, -0.33, 1.39]]}, {"site": "P", "mean": 3.29, "tensor": [[3.24, 0.13, -0.35], [0.21, 3.19, -0.61], [-0.28, 0.08, 3.43]]}, {"site": "O1", "mean": -1.41, "tensor": [[-0.99, 0.05, 0.73], [-0.33, -1.31, 0.78], [0.82, 0.43, -1.94]]}, {"site": "O2", "mean": -1.45, "tensor": [[-1.28, -0.4, -0.1], [-0.35, -1.61, -0.28], [-0.29, -0.52, -1.45]]}, {"site": "O3", "mean": -1.6, "tensor": [[-1.42, -0.21, 0.05], [-0.2, -2.06, 0.45], [-0.09, 0.46, -1.31]]}, {"site": "O4", "mean": -1.18, "tensor": [[-1.31, 0.05, 0.01], [-0.09, -1.32, -0.15], [-0.03, -0.11, -0.91]]}, {"site": "O5", "mean": -1.22, "tensor": [[-1.11, 0.49, 0.38], [0.64, -1.66, -0.14], [0.42, 0.04, -0.87]]}, {"site": "O6", "mean": -1.25, "tensor": [[-1.31, -0.13, 0.74], [0.06, -0.98, 0.24], [0.8, 0.39, -1.47]]}, {"site": "O7", "mean": -1.35, "tensor": [[-1.74, 0.44, -0.22], [0.45, -1.35, 0.1], [-0.14, 0, -0.96]]}], "infrared_active_frequencies_cm-1": [66, 81, 111, 137, 148, 168, 189, 208, 236, 264, 289, 321, 333, 364, 374, 404, 423, 446, 472, 522, 542, 563, 594, 662, 688, 722, 790, 800, 821, 871, 902, 919, 941, 992, 1004, 1114, 1230, 1239, 1282, 1326, 1416, 1489, 1651, 1665, 1715, 2961, 3033, 3181, 3192, 3292, 3659], "permittivity_that_each_adds": [0.01, 0.02, 0.03, 0.01, 0.05, 0.09, 0.08, 0.03, 0.04, 0.17, 0.08, 0.05, 0.05, 0.03, 0.02, 0.08, 0.0, 0.0, 0.04, 0.05, 0.13, 0.02, 0.03, 0.02, 0.05, 0.01, 0.01, 0.01, 0.01, 0.02, 0.05, 0.0, 0.05, 0.03, 0.02, 0.05, 0.02, 0.01, 0.05, 0.04, 0.0, 0.01, 0.02, 0.0, 0.01, 0.04, 0.03, 0.01, 0.0, 0.0, 0.0], "other_optical_frequencies_cm-1": [59, 94, 107, 122, 123, 133, 158, 163, 176, 199, 230, 263, 283, 311, 348, 368, 430, 452, 468, 516, 545, 555, 589, 656, 688, 723, 790, 803, 815, 860, 904, 921, 940, 977, 1006, 1130, 1237, 1242, 1264, 1326, 1419, 1471, 1665, 1672, 1677, 2861, 3032, 3173, 3191, 3291, 3663], "highest_polar_longitudinal_frequency_cm-1": 3667}, "structure": {"cell": {"a": 5.046, "b": 5.302, "c": 11.8, "alpha": 87.04, "beta": 88.69, "gamma": 86.47}, "sites": [["Mg", "1a", 0, 0, 0], ["H", "2i", 0.0604, 0.9954, 0.4005], ["H", "2i", 0.2127, 0.1545, 0.7996], ["H", "2i", 0.3022, 0.0626, 0.2839], ["H", "2i", 0.3783, 0.7563, 0.8361], ["H", "2i", 0.4515, 0.3053, 0.5551], ["H", "2i", 0.4408, 0.1263, 0.8883], ["C", "2i", -0.0195, 0.6417, 0.6744], ["C", "2i", 0.1358, 0.1261, 0.3364], ["C", "2i", 0.209, 0.5689, 0.5989], ["P", "2i", 0.2663, 0.4928, 0.1354], ["O", "2i", 0.0879, 0.5482, 0.2494], ["O", "2i", 0.1576, 0.2845, 0.0755], ["O", "2i", 0.2747, 0.7527, 0.0784], ["O", "2i", 0.2794, 0.0471, 0.8632], ["O", "2i", 0.2979, 0.3313, 0.6106], ["O", "2i", 0.3009, 0.7243, 0.5302], ["O", "2i", 0.4486, 0.5823, 0.8188]], "relaxed_in": "r²SCAN+rVV10", "starting_structure": "a measured one from the Crystallography Open Database"}, "ground_state": {"method": "r²SCAN+rVV10", "program": "dft", "energy_above_hull_meV_per_atom": 132, "magnetic_order": "none"}, "notes_on_the_results": {"notes": ["Of the 1.67 that the ions add to the mean permittivity, 0.17 comes from the vibration at 264 cm⁻¹ (kinetic energy 70% O and 11% C). The polar vibrations' mean frequency, weighted by what each adds and taken over inverse squares, is 321 cm⁻¹. That leaves out those under 148 cm⁻¹, which together add only 0.07.", "The lowest optical vibration's kinetic energy is 74% O and 23% C, and the highest one's 94% H.", "A proton lies in a short hydrogen bond, which harmonic vibrations describe poorly.", "The structure's symmetry forbids piezoelectricity.", "The remaining notes are on the crystal's structure and ground state.", "Its volume ends 6% smaller than in the measured structure from which it began. The calculation leaves out thermal and zero-point expansion."], "on_the_method": {"known_error": "In our tests against measurements, in r²SCAN, electronic permittivities of main-group and closed-shell compounds were typically 4% too high (65 crystals), and static ones under 20 were 4% off (85, mostly measured at room temperature), but no tested crystal was molecular or hydrogen-bonded."}}, "run_times": {"this_property": ["r²SCAN+rVV10 finite-difference Γ-point phonons with their ground state (35 atoms, 32 k-points): 10 min on 16 vCPUs (Intel Xeon).", "r²SCAN DFPT permittivity and Born charges with their ground state (35 atoms, 32 k-points, further k-points of its own for the field's response): 10 s on 16 vCPUs (AMD EPYC).", "Together these used 2.7 vCPU-hours."]}}